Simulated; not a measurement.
{"formula": "BaAuGaGe2", "space_group": "I-4m2", "property": "orbital make-up of the electronic states", "method": {"name": "r²SCAN, with Löwdin's projections of the states", "program": "our DFT code", "known_error": "In our tests on 61 crystals, our DFT code and VASP agreed within 0.05 eV on a centre and 1 point on a share nine times in ten, but another choice of orbitals often changes a share by 10 to 60% of itself, and typically moves a centre by 0.1 eV, or by 0.3 for an early metal's d and 0.7 for a metal's p."}, "notes": ["Our DFT code projects the states on free atoms' orbitals, made orthogonal by Löwdin's method, and our own script averages over energy, so counts and shares are approximate.", "A shell's centre is the mean energy of the middle 80% of its filled states, over all its element's atoms, and its marks are the means around their 10% and 90% points. Its count includes its share of the bonds, so a formally empty shell has one too.", "Energies are from the Fermi level, and states are counted down to −12 eV, or −17 for Ba 5p, Ga 4s, Ga 4p, Ge 4s and Ge 4p. A shell may have gaps between its marks, so its centre is a mean and needn't be a level. Weight in a distant band can pull a mark far out, and the centre too.", "Densities of states are of both spins, and are converged to about 5%, except beside narrow peaks and in dips. Those at the Fermi level are averaged over about 0.1 eV, so beside a steep edge they take in its tail.", "The rest of the states lies in shells that aren't named, such as most elements' outer s, or in no orbital, as between the atoms. Most metals' empty p shells aren't projected on, so their neighbours' counts and shares take in part of that weight.", "The empty d shell of Ba is projected on for the shares, and not for the counts.", "The d shell of Ba is wide enough to take in part of the neighbours' states, so its weight at the Fermi level can be too high.", "These states are calculated without spin–orbit coupling, which would split Au 5d and Ba 5p."], "structure": {"cell": {"a": 4.659, "c": 10.49}, "sites": [["Ba", "2a", 0, 0, 0], ["Au", "2c", 0, 0.5, 0.25], ["Ga", "2d", 0, 0.5, 0.75], ["Ge", "4e", 0, 0, 0.3766]], "relaxed_in": "r²SCAN", "starting_structure": "a calculated one from the Alexandria database"}, "values": {"filled_shells": {"Ba 5p": {"electrons_per_atom": 6.0, "centre_eV": -13.75, "lower_mark_eV": -13.9, "upper_mark_eV": -12.6}, "Au 5d": {"electrons_per_atom": 9.7, "centre_eV": -4.86, "lower_mark_eV": -5.8, "upper_mark_eV": -3.3}, "Ga 4s": {"electrons_per_atom": 1.3, "centre_eV": -6.15, "lower_mark_eV": -10.3, "upper_mark_eV": -1.5}, "Ga 4p": {"electrons_per_atom": 2.1, "centre_eV": -4.31, "lower_mark_eV": -10.6, "upper_mark_eV": -1.0}, "Ge 4s": {"electrons_per_atom": 1.5, "centre_eV": -8.72, "lower_mark_eV": -10.8, "upper_mark_eV": -3.0}, "Ge 4p": {"electrons_per_atom": 3.1, "centre_eV": -3.27, "lower_mark_eV": -7.5, "upper_mark_eV": -0.7}}, "states_at_the_fermi_level_per_eV_per_atom": 0.24, "mean_states_per_eV_per_atom_in_ranges_from_the_fermi_level": {"−1.5 to 0 eV": 0.4, "−0.3 to 0 eV": 0.29, "0 to 0.3 eV": 0.21, "0 to 1.5 eV": 0.36}, "shares_at_the_fermi_level_percent": {"Ge 4p": 46, "Ba 5d": 14, "Ga 4p": 11, "Ga 4s": 7, "Au 5d": 7, "Ge 4s": 5, "the rest": 11}, "states_at_the_fermi_level_per_eV_per_atom_of_its_element": {"Ba 5d": 0.17, "Au 5d": 0.081, "Ga 4s": 0.087, "Ga 4p": 0.13, "Ge 4s": 0.031, "Ge 4p": 0.28}}, "ground_state": {"method": "r²SCAN", "program": "our DFT code", "energy_above_hull_meV_per_atom": 55, "magnetic_order": "none"}, "notes_on_the_results": {"notes": ["Within 1.5 eV of the Fermi level the density of states, per eV and atom and averaged over about 0.1 eV, is highest (0.67) at −1.30 eV. It stays above half of that from −1.68 to −0.58 eV, which reaches beyond those 1.5 eV. Within 1.5 eV of the Fermi level it is lowest (0.19) at +0.05 eV."]}, "run_times": {"this_property": ["Our DFT code, r²SCAN single point with density of states, 2 runs (5 atoms, 8×8×8 k-mesh, 16×16×16 k-mesh for the density of states): 75 to 77 s each on 4 vCPUs (Intel Xeon).", "Of these, the runs added for the analysis of the shells (methods run: r²SCAN) used 5.1 vCPU-minutes.", "Of these, the runs added for the analysis of the Fermi level (methods run: r²SCAN) used 5.0 vCPU-minutes.", "A calculation may also rest on runs that weren't added for it."]}}